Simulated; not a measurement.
{"formula": "CsSm(CO3)2", "space_group": "C2/c", "property": "point defect", "of": {"defect": "Cs vacancy"}, "method": {"name": "r²SCAN supercell at one k-point, searched from several starting structures in PBEsol, corrected for its size, and set against HSE06's band edges", "program": "VASP 6.6.1, with our DFT code for the band edges and the permittivity, and pydefect 0.10.1 for the correction", "known_error": "This sort of defect wasn't checked systematically, but donors' levels deeper than 0.1 eV were 0.4 eV from measured ones on average, and anion vacancies' 0.6 eV, and localised holes were up to 0.8 eV too deep; formation energies were 0.5 eV off for Schottky and Frenkel pairs, nearly all in halides, and a like calculation of neutral oxygen vacancies was 0.8 eV off."}, "notes": ["Charges from +1 to −1 were calculated, in a supercell of 80 atoms whose images lie 9.5 Å apart. There, at one mean-value k-point, away from Γ, VASP relaxed five defect structures with PBEsol, and then, with r²SCAN, the best at each charge that the defect held. A relaxation stops, often at its first step in the second functional, once it is predicted to gain under 4 meV more in the first or 8 meV in the second, and that gain is counted. One that runs out of steps may have up to 50 meV left. The size correction (after Kumagai and Oba) uses a static permittivity of 7.7 to 8.0 by axis.", "Aligned by the mean electrostatic potential, HSE06's valence-band top lies 0.86 eV below r²SCAN's, and its conduction-band bottom 0.42 eV above r²SCAN's, whose gap is 4.76 eV with the supercell's settings. The 4f electrons of Sm are held in the core, so any band edge, level or trapping that they would bring is left out. Unless it is said below, a deep level stays put while those edges move, so its depth changes by that edge's shift.", "The remaining notes are on the crystal's structure and ground state.", "Sm is calculated as trivalent, with its 4f electrons held in the core, so their moment and levels are left out. Its PAW file is pslibrary's, regenerated with an added f projector that was set by agreement with VASP.", "Sm's empty 4f level may really lie below the conduction band, and narrow the gap.", "The gap in r²SCAN is usually too narrow, unless a real 4f level lies inside it."], "caution": "Some of these results are doubtful; see the notes after them.", "structure": {"cell": {"a": 9.132, "b": 9.396, "c": 7.411, "beta": 111.13}, "sites": [["Cs", "4e", 0, 0.1, 0.25], ["Sm", "4e", 0, 0.5951, 0.25], ["C", "8f", 0.2207, 0.3739, 0.2401], ["O", "8f", 0.0855, 0.3811, 0.0971], ["O", "8f", 0.1779, 0.2202, 0.753], ["O", "8f", 0.2438, 0.4671, 0.3742]], "relaxed_in": "r²SCAN", "starting_structure": "a calculated one from the Alexandria database"}, "values": {"host_band_gap_eV": 6.05, "stable_charges": [0, -1], "further_charges_may_be_stable": true, "transition_levels": [{"charges": "0/-1", "above_valence_band_eV": 1.51, "below_conduction_band_eV": 4.53, "kind": "hole localised at the defect"}], "formation_energy_with_fermi_level_at_valence_band_top_eV": {"0": 1.51, "-1": 3.02}, "formation_energy_with_fermi_level_in_mid_gap_eV": 0.0, "growth_for_these_energies": {"favours_the_defect": "most", "chemical_potentials_from_elements_at_0_K_eV": {"Cs": -3.31}, "in_equilibrium_with": ["O₂ gas at 1000 K and 1 bar", "solid Sm₂(CO₃)₃ (structure by analogy)", "solid CO₂ from the Materials Project"]}, "opposite_growth": {"chemical_potentials_from_elements_at_0_K_eV": {"Cs": -1.72}, "in_equilibrium_with": ["elemental C", "solid Cs₂CO₃ from the Materials Project", "solid Sm₂O₂(CO₃) (structure by analogy)"], "adds_to_formation_energy_eV": 1.59}, "unpaired_electrons": {"0": 1, "-1": 0}, "capture_of_a_carrier": {"charge_before": 0, "captures": "electron", "zero_phonon_line_eV": 4.53, "relaxation_energy_eV": 1.56, "mean_phonon_energy_meV": 83, "huang_rhys_factor": null, "classical_barrier_to_nonradiative_capture_eV": 1.41, "emission_peak_if_radiative_eV": 2.97, "emission_width_at_300_K_eV": 0.88}}, "ground_state": {"method": "r²SCAN", "program": "our DFT code", "energy_above_hull_meV_per_atom": 13, "magnetic_order_without_4f_moments": "none"}, "notes_on_the_results": {"notes": ["At the level (0/−1) the hole is localised on a single O (one with 1 C and 2 Sm neighbours). Its energy is taken from the orbital that it empties, in the distorted cell with that orbital filled, since r²SCAN would spread it out, and moves with the valence-band top from r²SCAN to HSE06. It isn't known whether the defect can turn positive, since no starting structure put a second hole into the first one's distortion.", "At a charge of −1, its 10 nearest O (at first 2.99 to 3.42 Å away) move about 0.05 Å outwards, and its 4 nearest C (at first 3.29 Å away) move by under 0.05 Å on average. At a charge of 0 the defect has the localised hole. 64% of its orbital is on one O, with 32% in all on two more O nearby. The first O's bond to C, of 1.31 Å, shortens by 0.01 Å, and its 2 bonds to Sm, of 2.38 to 2.53 Å, lengthen by between 0.27 and 0.92 Å. The O moves 0.72 Å relative to those neighbours.", "At a charge of 0 the defect can capture an electron from the conduction-band bottom, which frees 4.53 eV. The atoms then move, by 6.6 amu^½ Å in mass-weighted distance, and give 1.56 eV to phonons, so the emission peaks at 2.97 eV. Of that relaxation, 0.42 eV is the correction for the cell's size, mostly for the ions' polarisation beyond it. The motion and its forces are only those within the cell. By the forces that set off that motion, the phonons' mean energy is 83 meV, and so the Huang–Rhys factor is 19. That makes the band 0.85 eV wide at half its height in the cold, and 0.88 eV at 300 K. The two states' parabolas cross 1.4 eV up, which is the classical barrier to capture without light. Any error in HSE06's gap passes into these energies. Stiff modes rule the phonons' mean energy, and far softer ones the atoms' motion, so that Huang–Rhys factor can't be trusted. The electron is taken from its band's edge, though by this method it first traps itself in this crystal, by 0.79 eV, which would lower the zero-phonon line by as much. In our tests in GaN, this method's emission peaks were 0.15 to 0.9 eV too low.", "By this method a hole also traps itself in the perfect crystal, by 0.92 eV, so no more than the rest of its depth binds it to the defect.", "O₂ is taken as no richer than at 1000 K and 1 bar, and all else is at 0 K. With the Fermi level less than 3.03 eV below the conduction-band bottom its energy is below zero, so it would form until it had pushed the Fermi level back.", "HSE06 often makes so wide a gap too narrow, by a few tenths of an eV or, in the widest, by over 2 eV, so levels may lie further from one edge or both than is given, and one just inside the true gap may be missed. The edges' error also passes into the formation energies of charged states, and of those with a shallow or localised carrier.", "The remaining notes are on the crystal's structure and ground state.", "The crystal lies 13 meV per atom above another structure of this formula, one built by analogy with a form of CsPrC₂O₆, in space group P-1."]}, "run_times": {"this_property": ["Our DFT code, r²SCAN single point (20 atoms, 36 k-points): 16 s on 4 vCPUs (Intel Xeon).", "Our DFT code, HSE06 single point with band energies (20 atoms, 18 k-points, bands at 1 k-point): 37 s on 16 vCPUs (AMD EPYC).", "Our DFT code, r²SCAN single point with band energies (20 atoms, 63 k-points, bands at 4 k-points): 33 s on 4 vCPUs (Intel Xeon).", "Our DFT code, r²SCAN DFPT Γ-point phonons, permittivity and Born charges with their ground state (20 atoms, 36 k-points): 3.6 min on 16 vCPUs (AMD EPYC).", "pydefect, finite-size charge corrections, 14 runs: 2 to 7 s each on 4 vCPUs (AMD EPYC), summing to 53 s.", "Its runs, timed or not, include those on the perfect crystal, and any on an element, but not those behind its hull of competing phases."]}}